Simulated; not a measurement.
{"material": "amorphous Nd₀.₆Sc₀.₄O₁.₂₉N₀.₁₄ on monolayer WSe₂", "family": "amorphous insulators on monolayer channels", "design": {"channel": "WSe2", "host": "Nd", "guest": "Sc", "share": 0.4, "nitrogen": 0.1}, "what": "one periodic stack of amorphous Nd₀.₆Sc₀.₄O₁.₂₉N₀.₁₄ and monolayer WSe₂, with two interfaces", "formula": "Nd30Sc20W12H8N8O67Se24", "method": "A stack is periodic, with one perfect trigonal prismatic sheet of 12 formula units between the two faces of a film of the insulator. The film was melted and quenched alone by the learned potential PET-MAD, with every mass set to 25 u, and four hydrogens on each face, which extra anions balance (two H₂O in an oxide). Restraints kept it within 21 Å, the anions apart, and each hydrogen on an anion near its face. That potential, with D3's dispersion, laid the sheet on the film and set the stack's height. Then r²SCAN+rVV10 relaxed its atoms for up to about eight steps at Γ, and r²SCAN at one other k-point lined up the sheet and the film's middle by the potentials at their atoms. The insulator's edges are medians over 6 cells of the glass alone, which PET-MAD quenched and r²SCAN relaxed. They are from PBE0 with 1/ε∞ of exact exchange, in one snapshot of PET-MAD's zero-point and 300 K vibrations. The sheet is cut from the 2H crystal, as r²SCAN+rVV10 relaxes that. Its edges are the free sheet's in HSE06, each moved as spin–orbit coupling moves r²SCAN's. The code is our DFT code, but for the crystal, the spin–orbit shifts and the glass's ε∞, which are VASP's.", "check_against_measurements": {"summary": "This method failed its check, against 20 barriers for holes by photoemission on MoS₂ and WS₂ of one or more layers. A change of insulator was 1.31 eV off (root mean square), where 0.5 was allowed and predicting no change gives 1.28. The values were 1.0 eV off, and the worst, one each of TiO₂ and ZnO, 2.5 eV. Three changes of channel on silica were 0.95 eV off, against 0.57. Six conduction edges by internal photoemission were from 0.4 eV too low to 1.4 eV too high. These figures are from before hydrogen was tethered to the anions in the melt. The channel's gap, which the barrier for electrons subtracts, is unchecked, as are the density, the permittivity and the bonds.", "properties": {}}, "known_limit": "Where our DFT code holds a lanthanide's 4f shell in the core, it uses pslibrary's PAW files with an added f projector. That projector was set by agreement with VASP, so a repeat in VASP isn't wholly independent.", "caveats": ["The barriers rest on the dipoles of the film's faces, which the potential and the assumed amount of hydrogen set, and the standard errors leave that out. The potential feels no long-range field, and nothing keeps a film unpolarised. So a stack's barriers are for the film's middle, between faces whose own can differ by 2 eV. An insulator that is grown on a sheet may meet it quite differently, and its screening of the sheet's gap isn't included.", "A stack has a gap if r²SCAN gives it over 0.3 eV at its one k-point. The others are averaged in, and the mean is unsound if they are the majority.", "The learned potential treated Nd as La. DFT has Nd with its 4f shell in the core, so the edges leave out any 4f levels.", "By our own rule, a cell is partly crystallised if its cations' strongest Bragg peak is over half a perfect crystal's. Glassy ones have 0.15 to 0.4 of it, and some lie between.", "The hybrid's gaps of these glasses can miss those of real films by about 2 eV either way. Silica's is 9.9 eV against a measured 8.9 (Afanas'ev and Stesmans, 2000).", "The quick quench leaves defects in some films, such as molecules of water, or silicon with under four anions."], "this_stack": {"electron_barrier_ev": 2.842, "hole_barrier_ev": -0.413, "r2scan_gap_at_one_k_point_ev": 0.37}, "mean_of_all_stacks": {"electron_barrier_ev": 2.595, "hole_barrier_ev": -0.166, "percent_with_a_gap": 86.667}, "partly_crystallised": false, "strongest_bragg_peak_of_the_cations": 0.259, "closest_pair_across_without_hydrogen": {"atoms": "Se–O", "angstrom": 2.89}, "hydrogens_on_no_anion": 0, "oxygens_with_two_or_more_hydrogens": 0, "quench_ps": 14.7, "structure_from_learned_potential": {"lattice_angstrom": [[11.424, 0.0, 0.0], [-5.712, 9.894, 0.0], [0.0, 0.0, 24.938]], "sites_fractional": [["W", 0.1783, 0.6171, 0.0691], ["Se", 0.8448, 0.2825, 0.0007], ["Se", 0.844, 0.2814, 0.1337], ["W", 0.3459, 0.9486, 0.0703], ["Se", 0.0116, 0.619, 0.0033], ["Se", 0.0101, 0.6132, 0.1362], ["W", 0.1753, 0.1137, 0.0696], ["Se", 0.8465, 0.7833, 0.0061], ["Se", 0.8423, 0.7815, 0.1375], ["W", 0.3451, 0.4513, 0.0681], ["Se", 0.0106, 0.1134, 0.0021], ["Se", 0.0116, 0.1178, 0.1369], ["W", 0.5098, 0.7824, 0.0691], ["Se", 0.1777, 0.4498, 0.0021], ["Se", 0.1766, 0.4485, 0.1344], ["W", 0.5125, 0.2819, 0.0674], ["Se", 0.1786, 0.9466, 0.0058], ["Se", 0.1794, 0.9507, 0.1378], ["W", 0.6765, 0.615, 0.0696], ["Se", 0.3424, 0.2809, 0.0023], ["Se", 0.345, 0.2831, 0.1326], ["W", 0.8454, 0.9509, 0.0705], ["Se", 0.5121, 0.617, 0.0018], ["Se", 0.51, 0.616, 0.1358], ["W", 0.6772, 0.1158, 0.0676], ["Se", 0.3439, 0.7827, 0.0023], ["Se", 0.3443, 0.7815, 0.1368], ["W", 0.8442, 0.4487, 0.0682], ["Se", 0.509, 0.1134, 0.0005], ["Se", 0.5134, 0.1179, 0.1351], ["W", 0.0117, 0.7827, 0.0718], ["Se", 0.6778, 0.4501, 0.0017], ["Se", 0.6782, 0.4477, 0.1348], ["W", 0.0106, 0.2809, 0.0681], ["Se", 0.6785, 0.9477, 0.0024], ["Se", 0.6768, 0.9504, 0.1356], ["O", 0.3214, 0.5255, 0.6474], ["Nd", 0.2718, 0.9733, 0.4676], ["Nd", 0.3969, 0.4828, 0.5587], ["Sc", 0.0878, 0.1199, 0.4264], ["O", 0.6415, 0.8915, 0.2795], ["Nd", 0.5126, 0.6108, 0.2915], ["N", 0.7741, 0.2661, 0.8173], ["O", 0.0327, 0.4454, 0.6307], ["O", 0.1061, 0.7564, 0.4995], ["O", 0.0592, 0.8585, 0.4136], ["Sc", 0.3831, 0.3442, 0.4347], ["O", 0.6799, 0.5916, 0.7698], ["O", 0.8212, 0.6024, 0.4589], ["Sc", 0.422, 0.7319, 0.6375], ["N", 0.779, 0.0574, 0.7039], ["Sc", 0.3196, 0.1933, 0.7104], ["O", 0.9549, 0.8838, 0.7978], ["O", 0.5249, 0.3421, 0.7037], ["Sc", 0.0426, 0.9363, 0.6489], ["O", 0.9165, 0.1209, 0.4471], ["O", 0.2804, 0.1522, 0.4062], ["O", 0.0868, 0.0482, 0.4991], ["Sc", 0.081, 0.5717, 0.3142], ["O", 0.0905, 0.4111, 0.3482], ["Nd", 0.1892, 0.2863, 0.3198], ["O", 0.4442, 0.9717, 0.5236], ["Nd", 0.5596, 0.1963, 0.3787], ["O", 0.3226, 0.4013, 0.2449], ["N", 0.7141, 0.6877, 0.3421], ["Nd", 0.9086, 0.3071, 0.4137], ["O", 0.7126, 0.8711, 0.8211], ["Nd", 0.7441, 0.9066, 0.6254], ["Nd", 0.8606, 0.4838, 0.8752], ["N", 0.6019, 0.4812, 0.5931], ["O", 0.5035, 0.0638, 0.2759], ["O", 0.9133, 0.5119, 0.365], ["Nd", 0.1484, 0.1143, 0.8122], ["O", 0.7365, 0.1334, 0.3534], ["O", 0.2836, 0.6465, 0.2748], ["O", 0.7796, 0.6376, 0.8892], ["O", 0.2858, 0.3352, 0.8693], ["Sc", 0.7926, 0.6047, 0.6193], ["N", 0.105, 0.9562, 0.8849], ["O", 0.5287, 0.7552, 0.7034], ["O", 0.1162, 0.0889, 0.703], ["O", 0.095, 0.8258, 0.7036], ["Nd", 0.5036, 0.1226, 0.8339], ["O", 0.996, 0.0723, 0.6042], ["O", 0.6591, 0.3215, 0.2994], ["Nd", 0.6667, 0.4038, 0.5081], ["O", 0.5427, 0.7188, 0.5824], ["O", 0.9323, 0.4256, 0.2559], ["Nd", 0.0874, 0.6082, 0.6984], ["O", 0.5068, 0.7837, 0.3896], ["Nd", 0.5602, 0.5299, 0.8546], ["O", 0.6745, 0.2197, 0.4628], ["O", 0.9446, 0.6059, 0.7964], ["Nd", 0.418, 0.8597, 0.3257], ["O", 0.1946, 0.6958, 0.3758], ["O", 0.05, 0.5049, 0.459], ["O", 0.6289, 0.233, 0.5857], ["O", 0.3209, 0.2677, 0.6299], ["O", 0.4013, 0.9028, 0.8599], ["Sc", 0.8742, 0.2321, 0.7508], ["N", 0.1029, 0.5602, 0.8753], ["Nd", 0.7162, 0.4077, 0.7538], ["O", 0.3852, 0.2655, 0.5144], ["Sc", 0.0181, 0.6525, 0.424], ["Sc", 0.5114, 0.2947, 0.6249], ["Sc", 0.8415, 0.9592, 0.7571], ["O", 0.1898, 0.3214, 0.4315], ["Sc", 0.2093, 0.1594, 0.5611], ["N", 0.3142, 0.072, 0.7783], ["Nd", 0.7279, 0.1736, 0.267], ["Nd", 0.1113, 0.5795, 0.5464], ["Nd", 0.1466, 0.9378, 0.3302], ["N", 0.7385, 0.9877, 0.5374], ["O", 0.199, 0.9838, 0.5882], ["O", 0.8652, 0.516, 0.5716], ["Nd", 0.8633, 0.8614, 0.8827], ["O", 0.6001, 0.5016, 0.2485], ["Nd", 0.1216, 0.296, 0.6577], ["Nd", 0.1731, 0.7924, 0.8452], ["O", 0.5128, 0.0126, 0.7534], ["Sc", 0.3054, 0.9337, 0.7267], ["O", 0.4942, 0.5462, 0.4681], ["Nd", 0.9235, 0.8146, 0.5037], ["O", 0.3707, 0.9814, 0.3851], ["O", 0.599, 0.3632, 0.8431], ["O", 0.1548, 0.3072, 0.5592], ["O", 0.0441, 0.7267, 0.2879], ["O", 0.0142, 0.0548, 0.3492], ["O", 0.7589, 0.2827, 0.6895], ["Sc", 0.8379, 0.3493, 0.612], ["Sc", 0.9414, 0.1398, 0.532], ["Nd", 0.4808, 0.5316, 0.7137], ["O", 0.8843, 0.7927, 0.5948], ["O", 0.2555, 0.7547, 0.6256], ["Nd", 0.1878, 0.4452, 0.8141], ["Sc", 0.656, 0.1109, 0.5319], ["Nd", 0.7717, 0.917, 0.3694], ["O", 0.261, 0.7502, 0.7623], ["O", 0.2851, 0.3352, 0.746], ["O", 0.8581, 0.5716, 0.6889], ["Nd", 0.4978, 0.8173, 0.7929], ["O", 0.742, 0.7977, 0.4497], ["Sc", 0.8981, 0.7291, 0.7466], ["Nd", 0.2751, 0.5596, 0.4184], ["Nd", 0.5537, 0.7997, 0.4929], ["O", 0.403, 0.0747, 0.6658], ["Nd", 0.8044, 0.5666, 0.2934], ["O", 0.5339, 0.9451, 0.6262], ["O", 0.8676, 0.2637, 0.5478], ["O", 0.0561, 0.4013, 0.7387], ["O", 0.2775, 0.1475, 0.2874], ["O", 0.576, 0.3886, 0.417], ["Sc", 0.6652, 0.6063, 0.4169], ["O", 0.3168, 0.6262, 0.51], ["Sc", 0.613, 0.0804, 0.6848], ["Nd", 0.4676, 0.2679, 0.2449], ["O", 0.389, 0.4568, 0.3587], ["O", 0.9617, 0.1456, 0.7955], ["Sc", 0.3574, 0.9488, 0.5986], ["O", 0.8512, 0.8389, 0.6961], ["O", 0.4164, 0.5843, 0.8033], ["H", 0.2862, 0.4174, 0.2127], ["H", 0.6643, 0.8856, 0.2427], ["H", 0.2791, 0.6496, 0.2362], ["H", 0.9607, 0.4519, 0.2194], ["H", 0.1573, 0.0031, 0.9189], ["H", 0.8034, 0.2103, 0.8403], ["H", 0.2685, 0.3137, 0.9069], ["H", 0.1442, 0.5595, 0.9117]]}, "structure_after_r2scan": {"lattice_angstrom": [[11.424, 0.0, 0.0], [-5.712, 9.894, 0.0], [0.0, 0.0, 24.938]], "sites_fractional": [["W", 0.1704, 0.5805, 0.0633], ["Se", 0.8366, 0.2468, 0.997], ["Se", 0.8357, 0.2461, 0.1313], ["W", 0.3361, 0.9127, 0.0642], ["Se", 0.0019, 0.5816, 0.9974], ["Se", 0.0042, 0.5803, 0.1301], ["W", 0.1693, 0.0781, 0.0646], ["Se", 0.8372, 0.7484, 0.9998], ["Se", 0.8357, 0.7466, 0.1328], ["W", 0.3368, 0.4142, 0.0642], ["Se", 0.0032, 0.0788, 0.9973], ["Se", 0.0046, 0.0813, 0.1322], ["W", 0.5028, 0.746, 0.0639], ["Se", 0.1695, 0.4128, 0.9968], ["Se", 0.1695, 0.4144, 0.1307], ["W", 0.504, 0.246, 0.0638], ["Se", 0.1688, 0.9108, 0.9978], ["Se", 0.1712, 0.9138, 0.1326], ["W", 0.6693, 0.5793, 0.0651], ["Se", 0.336, 0.2456, 0.9975], ["Se", 0.3368, 0.2468, 0.1307], ["W", 0.8367, 0.9151, 0.0658], ["Se", 0.5043, 0.5798, 0.9968], ["Se", 0.503, 0.5802, 0.1316], ["W", 0.669, 0.0801, 0.064], ["Se", 0.3368, 0.747, 0.9963], ["Se", 0.3365, 0.7461, 0.131], ["W", 0.8353, 0.4128, 0.0641], ["Se", 0.5024, 0.0792, 0.9964], ["Se", 0.5021, 0.0788, 0.1306], ["W", 0.0034, 0.748, 0.0654], ["Se", 0.6692, 0.4136, 0.997], ["Se", 0.6698, 0.4128, 0.1318], ["W", 0.003, 0.246, 0.0643], ["Se", 0.6708, 0.9134, 0.9974], ["Se", 0.6677, 0.9134, 0.1317], ["O", 0.3254, 0.5318, 0.6495], ["Nd", 0.2685, 0.9883, 0.4701], ["Nd", 0.4018, 0.4895, 0.5636], ["Sc", 0.0781, 0.1233, 0.4271], ["O", 0.6064, 0.8712, 0.2928], ["Nd", 0.5158, 0.6143, 0.293], ["N", 0.7794, 0.283, 0.8145], ["O", 0.0383, 0.4578, 0.631], ["O", 0.1129, 0.7671, 0.5026], ["O", 0.0667, 0.8638, 0.4172], ["Sc", 0.3809, 0.3486, 0.4379], ["O", 0.6829, 0.6033, 0.7685], ["O", 0.8234, 0.6113, 0.4598], ["Sc", 0.424, 0.7376, 0.6395], ["N", 0.7834, 0.0682, 0.7031], ["Sc", 0.3213, 0.2017, 0.7104], ["O", 0.9581, 0.8936, 0.7977], ["O", 0.526, 0.354, 0.7038], ["Sc", 0.0439, 0.9475, 0.6489], ["O", 0.9057, 0.1161, 0.4484], ["O", 0.271, 0.1627, 0.406], ["O", 0.0869, 0.0529, 0.4995], ["Sc", 0.0791, 0.5725, 0.3154], ["O", 0.0364, 0.3678, 0.3277], ["Nd", 0.2, 0.2951, 0.3236], ["O", 0.4473, 0.9858, 0.5217], ["Nd", 0.5709, 0.2068, 0.3887], ["O", 0.3278, 0.4102, 0.2469], ["N", 0.7082, 0.6977, 0.3482], ["Nd", 0.9252, 0.3144, 0.4151], ["O", 0.7146, 0.8807, 0.8227], ["Nd", 0.7442, 0.9113, 0.6278], ["Nd", 0.8689, 0.4934, 0.8681], ["N", 0.6051, 0.486, 0.5919], ["O", 0.5769, 0.1247, 0.2427], ["O", 0.9203, 0.5131, 0.3692], ["Nd", 0.147, 0.1165, 0.8097], ["O", 0.729, 0.1387, 0.3601], ["O", 0.2877, 0.6574, 0.2792], ["O", 0.7781, 0.6395, 0.8883], ["O", 0.2676, 0.3261, 0.8666], ["Sc", 0.7937, 0.6153, 0.6185], ["N", 0.1097, 0.9652, 0.8878], ["O", 0.5345, 0.7636, 0.7046], ["O", 0.1184, 0.0995, 0.7043], ["O", 0.096, 0.8347, 0.7039], ["Nd", 0.508, 0.1278, 0.8269], ["O", 0.0024, 0.0852, 0.606], ["O", 0.6614, 0.3354, 0.3134], ["Nd", 0.6764, 0.415, 0.5101], ["O", 0.5506, 0.7229, 0.5877], ["O", 0.923, 0.4711, 0.2514], ["Nd", 0.0885, 0.6171, 0.6991], ["O", 0.5007, 0.7926, 0.4059], ["Nd", 0.5671, 0.5359, 0.8492], ["O", 0.6945, 0.2411, 0.4657], ["O", 0.9476, 0.6145, 0.7936], ["Nd", 0.4073, 0.8475, 0.3413], ["O", 0.2007, 0.6822, 0.3791], ["O", 0.058, 0.5116, 0.4633], ["O", 0.6347, 0.2431, 0.5873], ["O", 0.3226, 0.2779, 0.6302], ["O", 0.4063, 0.9118, 0.8594], ["Sc", 0.8791, 0.2459, 0.7485], ["N", 0.1084, 0.5708, 0.8741], ["Nd", 0.7178, 0.4197, 0.751], ["O", 0.3805, 0.2649, 0.5141], ["Sc", 0.0239, 0.6571, 0.428], ["Sc", 0.5132, 0.3012, 0.6253], ["Sc", 0.8438, 0.972, 0.7573], ["O", 0.1687, 0.3278, 0.4243], ["Sc", 0.2087, 0.1675, 0.5622], ["N", 0.3143, 0.0745, 0.7773], ["Nd", 0.7803, 0.2395, 0.2795], ["Nd", 0.1147, 0.5907, 0.5504], ["Nd", 0.1492, 0.9558, 0.335], ["N", 0.7407, 0.9988, 0.542], ["O", 0.2023, 0.9932, 0.5884], ["O", 0.8706, 0.5288, 0.5711], ["Nd", 0.8666, 0.8624, 0.8793], ["O", 0.6165, 0.5125, 0.2498], ["Nd", 0.1281, 0.3087, 0.6571], ["Nd", 0.1828, 0.8027, 0.8419], ["O", 0.5152, 0.016, 0.7509], ["Sc", 0.3079, 0.9384, 0.7239], ["O", 0.4796, 0.5491, 0.4718], ["Nd", 0.9278, 0.8206, 0.5045], ["O", 0.3686, 0.9981, 0.3833], ["O", 0.5961, 0.3651, 0.8381], ["O", 0.1617, 0.3198, 0.5593], ["O", 0.047, 0.7374, 0.2983], ["O", 0.0099, 0.0562, 0.3504], ["O", 0.7614, 0.2929, 0.6903], ["Sc", 0.8432, 0.3621, 0.6128], ["Sc", 0.9391, 0.1444, 0.5346], ["Nd", 0.4776, 0.5371, 0.7161], ["O", 0.8832, 0.8045, 0.594], ["O", 0.2554, 0.7625, 0.629], ["Nd", 0.1914, 0.4483, 0.8112], ["Sc", 0.6606, 0.1231, 0.5335], ["Nd", 0.7635, 0.9261, 0.376], ["O", 0.2638, 0.7569, 0.7615], ["O", 0.2852, 0.3418, 0.7479], ["O", 0.8622, 0.5811, 0.6878], ["Nd", 0.4998, 0.8226, 0.7918], ["O", 0.7412, 0.8058, 0.4554], ["Sc", 0.9022, 0.7402, 0.7443], ["Nd", 0.285, 0.5678, 0.4317], ["Nd", 0.5583, 0.8084, 0.5016], ["O", 0.4078, 0.0856, 0.6645], ["Nd", 0.806, 0.5817, 0.3061], ["O", 0.5337, 0.9493, 0.6253], ["O", 0.8722, 0.2725, 0.5504], ["O", 0.063, 0.4134, 0.737], ["O", 0.2945, 0.1581, 0.2894], ["O", 0.5725, 0.3966, 0.4233], ["Sc", 0.6586, 0.6161, 0.4227], ["O", 0.3236, 0.6401, 0.52], ["Sc", 0.6169, 0.0897, 0.6826], ["Nd", 0.492, 0.2733, 0.2486], ["O", 0.3891, 0.4737, 0.3627], ["O", 0.9683, 0.1607, 0.7939], ["Sc", 0.3581, 0.9544, 0.5976], ["O", 0.8559, 0.8516, 0.6958], ["O", 0.4187, 0.5922, 0.8033], ["H", 0.2889, 0.4343, 0.2178], ["H", 0.6066, 0.9416, 0.2695], ["H", 0.292, 0.6667, 0.2407], ["H", 0.9448, 0.5161, 0.2171], ["H", 0.185, 0.0299, 0.9133], ["H", 0.8141, 0.23, 0.8364], ["H", 0.2442, 0.3032, 0.9038], ["H", 0.1601, 0.5723, 0.9081]]}, "definitions": "The barrier for holes is the channel's valence edge less the insulator's, and that for electrons is the insulator's conduction edge less the channel's. By our own rule, the glass's valence edge passes over one filled level for every 20 anions, which in oxides usually puts it 0.2 to 0.7 eV under the highest, and with nitrogen can put it further. Its conduction edge passes over up to as many empty levels that are spread over fewer than ten atoms.", "run_times": ["r²SCAN and HSE06 on the channel in our DFT code, 2 runs (3 to 12 atoms): 24 to 45 s each on 16 vCPUs (AMD EPYC, Intel Xeon).", "melt, quench and vibrations of the glass with PET-MAD, 6 runs (97 atoms): 1,267 to 1,972 s each on 4 vCPUs (AMD EPYC, Intel Xeon).", "r²SCAN relaxation of the glass in our DFT code, 6 runs (97 atoms): 132 to 431 s each on 16 vCPUs (AMD EPYC, Intel Xeon).", "levels of the glass in our DFT code, once with HSE06 and twice with dielectric-dependent PBE0, 6 runs (97 atoms): 214 to 606 s each on 16 vCPUs (AMD EPYC, Intel Xeon).", "melt and quench of the film with PET-MAD, 16 runs (133 atoms): 885 to 2,456 s each on 4 vCPUs (AMD EPYC, Intel Xeon).", "relaxation of the sheet on the film with PET-MAD and D3, 16 runs (169 atoms): 259 to 741 s each on 4 vCPUs (AMD EPYC, Intel Xeon).", "r²SCAN+rVV10 relaxation of the stack in our DFT code, 15 runs (169 atoms): 97 to 375 s each on 16 vCPUs (AMD EPYC, Intel Xeon).", "r²SCAN+rVV10 relaxation of the stack in our DFT code, with no result as it stopped with an error, 2 runs: 35 to 36 s each on 16 vCPUs (AMD EPYC)."]}